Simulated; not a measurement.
{"material": "amorphous Ti₀.₉Ca₀.₁O₁.₉ on GaN", "family": "amorphous insulators on GaN and silicon carbide", "design": {"channel": "GaN", "host": "Ti", "guest": "Ca", "share": 0.1, "nitrogen": 0}, "what": "one cell of amorphous Ti₀.₉Ca₀.₁O₁.₉", "formula": "Ca4Ti33O70", "method": "Quenched from the melt with the learned potential PET-MAD, which also gave the vibrations, and relaxed with its cell in r²SCAN (our DFT code). The gap with vibrations is from one snapshot, so its difference from the gap at rest is noisy. A gap is at Γ. It passes over one filled level for every 20 anions, and up to as many empty ones that are spread over fewer than ten atoms. The number of empty levels that are passed over is 0 in r²SCAN, 0 in HSE06, and in dielectric-dependent PBE0 0 at rest and 2 in the snapshot. So those four gaps may not all end on the same level. With no empty level passed over in each, and the same filled ones, the gaps would be 3.28, 4.49, 5.10 and 4.87 eV. Our DFT code is version 0.2.0, and VASP is version 6.6.1, in our patched build r10. PET-MAD gives forces in two ways, as the gradient of its energy and by a quicker direct prediction, which needn't agree with it. This cell was quenched with the gradient, and the glasses in the method's own check against measurements with the direct forces. The optical permittivity is from r²SCAN in VASP.", "check_against_measurements": {"summary": "Barriers for holes were compared with 18 photoemission values from three groups, mostly of simple oxides on GaN. A change of insulator within one group's values was 0.63 eV off, against 1.03 eV for predicting no change, but among the metal oxides alone it was hardly better than predicting no change. Barriers for electrons failed the same check (1.6 eV off, no better than no change), and oxynitrides, the interface's own dipole and the other properties are unchecked.", "properties": {"barrier for holes": {"bar": "missed, with an error in a change of 0.63 eV, where 0.5 was allowed and predicting no change gives 1.03", "least_change_taken_as_resolved": "0.65 eV"}}, "failed": {"barrier for electrons": "an error in a change of 1.63 eV, against a bar of 0.50 and 1.60 for predicting no change"}}, "known_limit": "Against 12 measured cases on GaN and SiC, ten of this method's conduction edges were within about 0.8 eV, as often high as low. MgO's was about 3 eV too low, and that of an oxide of Al and Ti 1.5 eV too high. So a change in the barrier for electrons between insulators was no better than predicting none.", "caveats": ["By our own rule, a cell is partly crystallised if its cations' strongest Bragg peak is over half a perfect crystal's. Glassy ones have 0.15 to 0.4 of it, and some lie between.", "The hybrid's gaps of these glasses can miss those of real films by about 2 eV either way. Silica's is 9.9 eV against a measured 8.9 (Afanas'ev and Stesmans, 2000), and MgO's barriers on GaN are 2.3 eV for holes and 0.1 for electrons, against a measured 1.2 and 2.8 (Supardan and colleagues, 2019)."], "quench_ps": 14.7, "partly_crystallised": false, "density_g_cm3": 3.269, "optical_permittivity_zz": 4.29, "gap_ev": {"r2scan": 3.278, "hse06": 4.493, "dielectric_dependent_pbe0": 5.096, "dielectric_dependent_pbe0_with_vibrations": 5.128}, "cations": {"Ca": {"anions_around": 6.5, "median_bond_angstrom": 2.441}, "Ti": {"anions_around": 5.152, "median_bond_angstrom": 1.907}}, "largest_force_left_ev_angstrom": 0.054, "structure_from_learned_potential": {"lattice_angstrom": [[11.374, 0.0, 0.0], [0.0, 11.374, 0.0], [0.0, 0.0, 11.374]], "sites_fractional": [["O", 0.4389, 0.979, 0.7091], ["Ti", 0.992, 0.2305, 0.783], ["O", 0.4095, 0.8614, 0.0078], ["O", 0.8535, 0.1379, 0.1212], ["Ti", 0.2423, 0.1756, 0.4212], ["Ti", 0.8941, 0.5723, 0.1917], ["Ti", 0.3693, 0.3389, 0.6021], ["Ti", 0.5308, 0.3071, 0.1262], ["Ti", 0.284, 0.0088, 0.7668], ["Ti", 0.0016, 0.4952, 0.8085], ["O", 0.905, 0.6029, 0.3565], ["O", 0.0031, 0.3504, 0.9033], ["O", 0.0323, 0.9828, 0.1466], ["O", 0.2518, 0.3163, 0.345], ["O", 0.3031, 0.7115, 0.6229], ["O", 0.9639, 0.85, 0.566], ["O", 0.8494, 0.3894, 0.2739], ["Ti", 0.7536, 0.8969, 0.5442], ["O", 0.0131, 0.8042, 0.2853], ["O", 0.8689, 0.0287, 0.4987], ["O", 0.9994, 0.1312, 0.6425], ["O", 0.2681, 0.2179, 0.5713], ["O", 0.2224, 0.3521, 0.018], ["Ti", 0.8357, 0.3049, 0.1287], ["O", 0.4046, 0.4117, 0.7514], ["O", 0.7101, 0.792, 0.649], ["O", 0.1772, 0.9996, 0.6501], ["O", 0.4746, 0.6499, 0.1704], ["O", 0.7498, 0.525, 0.5011], ["O", 0.6106, 0.4512, 0.0561], ["O", 0.4799, 0.4007, 0.2418], ["O", 0.299, 0.1377, 0.8631], ["Ti", 0.3579, 0.4405, 0.3332], ["Ti", 0.0999, 0.4894, 0.5782], ["Ti", 0.7416, 0.4501, 0.9371], ["O", 0.6385, 0.4175, 0.8087], ["O", 0.5819, 0.6959, 0.3987], ["O", 0.6013, 0.9339, 0.4939], ["O", 0.5893, 0.1502, 0.8429], ["Ti", 0.8383, 0.1521, 0.5961], ["O", 0.7146, 0.0508, 0.6598], ["Ti", 0.3654, 0.5816, 0.7124], ["O", 0.2771, 0.5197, 0.2066], ["O", 0.6765, 0.2537, 0.1852], ["O", 0.4881, 0.8854, 0.2383], ["O", 0.8088, 0.2771, 0.5027], ["O", 0.3513, 0.0654, 0.3736], ["Ti", 0.7325, 0.6439, 0.392], ["Ca", 0.1839, 0.9395, 0.274], ["O", 0.0865, 0.5479, 0.9306], ["Ti", 0.1848, 0.6402, 0.1928], ["Ti", 0.2932, 0.7716, 0.9426], ["Ti", 0.9114, 0.8776, 0.1646], ["O", 0.2605, 0.476, 0.6045], ["O", 0.2606, 0.7512, 0.2862], ["Ti", 0.613, 0.6033, 0.1131], ["Ti", 0.0309, 0.1268, 0.0679], ["O", 0.639, 0.8766, 0.9239], ["Ti", 0.5484, 0.8961, 0.0709], ["O", 0.8578, 0.9028, 0.0046], ["O", 0.0542, 0.3717, 0.6977], ["Ti", 0.3079, 0.2142, 0.0126], ["Ti", 0.7079, 0.0845, 0.2103], ["O", 0.0109, 0.4122, 0.4691], ["O", 0.8785, 0.7125, 0.1158], ["O", 0.8085, 0.7828, 0.4298], ["Ti", 0.5208, 0.3144, 0.8181], ["Ti", 0.7498, 0.7827, 0.9846], ["O", 0.8408, 0.2266, 0.7565], ["O", 0.032, 0.5907, 0.677], ["Ca", 0.703, 0.5854, 0.6911], ["O", 0.9969, 0.1195, 0.9105], ["O", 0.4591, 0.3113, 0.9639], ["O", 0.3955, 0.8341, 0.4397], ["Ti", 0.4422, 0.719, 0.3175], ["Ti", 0.9914, 0.7503, 0.434], ["O", 0.232, 0.8855, 0.8512], ["Ca", 0.7709, 0.0887, 0.9249], ["Ti", 0.8593, 0.4125, 0.4308], ["Ti", 0.082, 0.4196, 0.0338], ["O", 0.8434, 0.5185, 0.8212], ["O", 0.4977, 0.2304, 0.6595], ["O", 0.5098, 0.6155, 0.6776], ["O", 0.8602, 0.4679, 0.0649], ["Ti", 0.0522, 0.991, 0.5471], ["O", 0.0527, 0.5368, 0.1688], ["O", 0.3661, 0.6001, 0.4033], ["Ti", 0.5609, 0.0891, 0.7038], ["O", 0.7649, 0.2957, 0.9752], ["O", 0.1461, 0.8568, 0.4618], ["O", 0.4373, 0.3846, 0.4743], ["O", 0.197, 0.7256, 0.0594], ["Ca", 0.4998, 0.8009, 0.608], ["O", 0.4161, 0.1938, 0.1333], ["O", 0.7976, 0.9503, 0.2445], ["O", 0.6225, 0.0408, 0.0838], ["O", 0.5988, 0.0843, 0.3257], ["Ti", 0.2514, 0.7339, 0.4735], ["O", 0.3423, 0.6469, 0.8572], ["O", 0.1148, 0.6335, 0.4611], ["Ti", 0.49, 0.9765, 0.3721], ["O", 0.0081, 0.2868, 0.12], ["O", 0.6554, 0.7795, 0.1173], ["O", 0.1907, 0.1271, 0.0845], ["O", 0.6946, 0.6261, 0.9589], ["O", 0.1096, 0.0817, 0.4148], ["O", 0.7165, 0.584, 0.2356]]}, "structure_after_r2scan": {"lattice_angstrom": [[11.263, 0.194, 0.013], [0.194, 11.146, 0.027], [0.013, 0.027, 11.574]], "sites_fractional": [["O", 0.4422, 0.9759, 0.7081], ["Ti", 0.9935, 0.2266, 0.785], ["O", 0.4007, 0.8617, 0.0153], ["O", 0.8599, 0.1292, 0.1212], ["Ti", 0.2401, 0.188, 0.4305], ["Ti", 0.8946, 0.563, 0.197], ["Ti", 0.3744, 0.3441, 0.6015], ["Ti", 0.5291, 0.3007, 0.1258], ["Ti", 0.2848, 0.0087, 0.759], ["Ti", 0.0, 0.4944, 0.8102], ["O", 0.9022, 0.5932, 0.3589], ["O", 0.0053, 0.3469, 0.9027], ["O", 0.0419, 0.9727, 0.1487], ["O", 0.241, 0.3262, 0.3484], ["O", 0.3006, 0.7212, 0.6243], ["O", 0.9649, 0.8457, 0.5664], ["O", 0.8588, 0.3844, 0.2741], ["Ti", 0.7602, 0.8974, 0.5467], ["O", 0.025, 0.7636, 0.2642], ["O", 0.8756, 0.033, 0.4958], ["O", 0.0034, 0.13, 0.6441], ["O", 0.2681, 0.2267, 0.5792], ["O", 0.2268, 0.3511, 0.0237], ["Ti", 0.8374, 0.2999, 0.1303], ["O", 0.4045, 0.4132, 0.7518], ["O", 0.7144, 0.7856, 0.6423], ["O", 0.1853, 0.9921, 0.6372], ["O", 0.4699, 0.6468, 0.1753], ["O", 0.7456, 0.5276, 0.4996], ["O", 0.6078, 0.4463, 0.0593], ["O", 0.4631, 0.3921, 0.2357], ["O", 0.297, 0.1392, 0.8554], ["Ti", 0.3471, 0.4479, 0.3326], ["Ti", 0.098, 0.4884, 0.5859], ["Ti", 0.7392, 0.4457, 0.939], ["O", 0.6361, 0.4145, 0.8136], ["O", 0.5766, 0.7073, 0.3987], ["O", 0.6013, 0.942, 0.4998], ["O", 0.5905, 0.1422, 0.8404], ["Ti", 0.8428, 0.1554, 0.5982], ["O", 0.7244, 0.0463, 0.6604], ["Ti", 0.363, 0.5871, 0.7177], ["O", 0.2595, 0.537, 0.2277], ["O", 0.6797, 0.2516, 0.1877], ["O", 0.4826, 0.893, 0.2416], ["O", 0.8097, 0.2841, 0.5083], ["O", 0.3573, 0.0833, 0.3768], ["Ti", 0.7284, 0.6492, 0.3922], ["Ca", 0.2057, 0.9641, 0.2678], ["O", 0.0844, 0.5484, 0.9282], ["Ti", 0.164, 0.6662, 0.1973], ["Ti", 0.2851, 0.7763, 0.9463], ["Ti", 0.9228, 0.8637, 0.1557], ["O", 0.2606, 0.4846, 0.6101], ["O", 0.2666, 0.7678, 0.2731], ["Ti", 0.6113, 0.5993, 0.1182], ["Ti", 0.0352, 0.1173, 0.0644], ["O", 0.6342, 0.8771, 0.9281], ["Ti", 0.5449, 0.9011, 0.0674], ["O", 0.8618, 0.8938, 0.0024], ["O", 0.0583, 0.3695, 0.7011], ["Ti", 0.3108, 0.2079, 0.0073], ["Ti", 0.7167, 0.0775, 0.209], ["O", 0.0143, 0.411, 0.4748], ["O", 0.8669, 0.7028, 0.1128], ["O", 0.811, 0.7874, 0.4247], ["Ti", 0.5201, 0.31, 0.8197], ["Ti", 0.7484, 0.7764, 0.9905], ["O", 0.8411, 0.2281, 0.757], ["O", 0.0218, 0.592, 0.679], ["Ca", 0.704, 0.5764, 0.6886], ["O", 0.9988, 0.112, 0.9097], ["O", 0.4595, 0.3084, 0.9633], ["O", 0.3852, 0.8473, 0.4407], ["Ti", 0.4363, 0.7323, 0.3085], ["Ti", 0.9951, 0.7513, 0.4328], ["O", 0.2299, 0.8901, 0.8482], ["Ca", 0.7744, 0.0834, 0.9259], ["Ti", 0.8637, 0.4168, 0.4289], ["Ti", 0.0813, 0.4188, 0.0329], ["O", 0.8395, 0.5158, 0.8256], ["O", 0.5047, 0.2301, 0.6573], ["O", 0.5088, 0.618, 0.6837], ["O", 0.8568, 0.4623, 0.0675], ["Ti", 0.0538, 0.9904, 0.54], ["O", 0.051, 0.5323, 0.1604], ["O", 0.3603, 0.6155, 0.409], ["Ti", 0.5659, 0.0838, 0.7014], ["O", 0.7663, 0.2878, 0.9787], ["O", 0.1309, 0.8624, 0.438], ["O", 0.4346, 0.3921, 0.4725], ["O", 0.1792, 0.7338, 0.0565], ["Ca", 0.5005, 0.7998, 0.5987], ["O", 0.4211, 0.1791, 0.1239], ["O", 0.8099, 0.9372, 0.2391], ["O", 0.6293, 0.041, 0.0853], ["O", 0.6086, 0.0822, 0.325], ["Ti", 0.2575, 0.7381, 0.4755], ["O", 0.3379, 0.6499, 0.8616], ["O", 0.1137, 0.6386, 0.4708], ["Ti", 0.4946, 0.9849, 0.3753], ["O", 0.0115, 0.2792, 0.114], ["O", 0.6479, 0.78, 0.1189], ["O", 0.1978, 0.116, 0.0805], ["O", 0.6907, 0.6219, 0.9651], ["O", 0.1122, 0.0933, 0.4164], ["O", 0.7113, 0.5801, 0.2414]]}, "run_times": ["r²SCAN and HSE06 on the channel's crystal in our DFT code (4 atoms): 11 s on 16 vCPUs (Intel Xeon).", "melt and quench of the insulator on the channel with PET-MAD, 10 runs (287 atoms): 1,204 to 1,695 s each on 16 vCPUs (AMD EPYC).", "r²SCAN relaxation of the stack in our DFT code, 10 runs (377 atoms): 394 to 1,107 s each on 16 vCPUs (Intel Xeon).", "melt, quench and vibrations of the glass with PET-MAD, on its energy's gradient, 6 runs (107 atoms): 3,838 to 4,929 s each on 4 vCPUs (AMD EPYC).", "r²SCAN relaxation of the glass in our DFT code, 6 runs (107 atoms): 153 to 677 s each on 16 vCPUs (AMD EPYC, Intel Xeon).", "levels of the glass in our DFT code, once with HSE06 and twice with dielectric-dependent PBE0, 6 runs (107 atoms): 368 to 1,135 s each on 16 vCPUs (AMD EPYC, Intel Xeon)."]}